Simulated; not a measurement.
{"formula": "Cs3PaU2O9", "space_group": "P-3m1", "property": "orbital make-up of the electronic states", "method": {"name": "r²SCAN, with Löwdin's projections of the states", "program": "our DFT code", "known_error": "In our tests on 61 crystals, our DFT code and VASP agreed within 0.05 eV on a centre and 1 point on a share nine times in ten, but another choice of orbitals often changes a share by 10 to 60% of itself, and typically moves a centre by 0.1 eV, or by 0.3 for an early metal's d and 0.7 for a metal's p."}, "notes": ["Our DFT code projects the states on free atoms' orbitals, made orthogonal by Löwdin's method, and our own script averages over energy, so counts and shares are approximate.", "A shell's centre is the mean energy of the middle 80% of its filled states, over all its element's atoms, and its marks are the means around their 10% and 90% points. Its count includes its share of the bonds, so a formally empty shell has one too.", "What a shell has below the lowest energy that is counted, as in the 2s bands of N, O and F, is left out, so its count can be short.", "Energies are from the valence-band top, and states are counted down to −12 eV, or −17 for Cs 5p. A shell may have gaps between its marks, so its centre is a mean and needn't be a level. Weight in a distant band can pull a mark far out, and the centre too.", "In reality the 5f states of Pa and U are much changed by spin–orbit coupling and by correlation, which are left out, so their figures are only a rough guide.", "The shares of the highest filled and the lowest empty state are means over any states that are degenerate with them. Those within 0.3 eV can differ, since a flatter band nearby can outweigh that state.", "The rest of the states lies in shells that aren't named, such as most elements' outer s, or in no orbital, as between the atoms. Most metals' empty p shells aren't projected on, so their neighbours' counts and shares take in part of that weight.", "The empty d shell of Cs isn't projected on, so the other atoms' shares take in part of that weight.", "The d shells of Pa and U are wide enough to take in part of the neighbours' states, so their weight in the filled states can be too high.", "These states are calculated without spin–orbit coupling, which would split Cs 5p.", "The remaining notes are on the crystal's structure and ground state.", "Few compounds of Pa have been made, so a missing competing phase is likelier than usual.", "A partly filled 5f shell has several states in r²SCAN, and a calculation can end in one that is up to 0.1 eV per atom above the lowest, with another gap and another ranking of the magnetic orders.", "The ground state's moments on uranium are the spins alone, without the orbital moments that spin–orbit coupling brings. The real moments on uranium, and their order, may be quite different, or they may vanish.", "r²SCAN puts the filled 5f levels of uranium too high and the empty ones too low, so the real gap may be much wider than r²SCAN's, as it was by 1.5 to 2 eV in our tests of three dioxides.", "With spin–orbit coupling a gap in r²SCAN is usually too narrow, so it needn't be nearer the real one than the gap without.", "r²SCAN can choose the wrong magnetic order, or give one to a crystal that really has none."], "structure": {"cell": {"a": 6.223, "c": 7.622}, "sites": [["Cs", "1a", 0, 0, 0], ["Cs", "2d", "1/3", "2/3", 0.3327], ["Pa", "1b", 0, 0, 0.5], ["U", "2d", "1/3", "2/3", 0.8345], ["O", "3e", 0.5, 0, 0], ["O", "6i", 0.1676, 0.8324, 0.6679]], "relaxed_in": "r²SCAN", "starting_structure": "a calculated one from the Alexandria database"}, "values": {"filled_shells": {"Cs 5p": {"electrons_per_atom": 5.9, "centre_eV": -7.49, "lower_mark_eV": -7.9, "upper_mark_eV": -5.0}, "Pa 6d": {"electrons_per_atom": 1.6, "centre_eV": -4.25, "lower_mark_eV": -7.5, "upper_mark_eV": -3.0}, "Pa 5f": {"electrons_per_atom": 1.5, "centre_eV": -2.97, "lower_mark_eV": -4.2, "upper_mark_eV": -2.1}, "U 6d": {"electrons_per_atom": 1.6, "centre_eV": -4.21, "lower_mark_eV": -7.4, "upper_mark_eV": -3.0}, "U 5f": {"electrons_per_atom": 2.6, "centre_eV": -1.8, "lower_mark_eV": -3.6, "upper_mark_eV": 0.0}, "O 2p": {"electrons_per_atom": 4.7, "centre_eV": -3.03, "lower_mark_eV": -4.7, "upper_mark_eV": -1.9}}, "shares_within_0.3_eV_of_the_valence_band_top_percent": {"U 5f": 99, "the rest": 1}, "shares_within_0.3_eV_of_the_conduction_band_bottom_percent": {"U 5f": 66, "Pa 5f": 27, "O 2p": 3, "Pa 6d": 1, "U 6d": 1, "the rest": 2}, "shares_of_the_highest_filled_state_percent": {"U 5f": 99, "the rest": 1}, "shares_of_the_lowest_empty_state_percent": {"U 5f": 73, "Pa 5f": 16, "O 2p": 2, "the rest": 8}}, "ground_state": {"method": "r²SCAN", "program": "our DFT code", "energy_above_hull_meV_per_atom": 2, "magnetic_order": "antiferromagnetic"}, "notes_on_the_results": {"notes": ["The highest energy at which Cs 5p holds most of the states is −7.13 eV, and the next band begins 1.70 eV above that."]}, "run_times": {"this_property": ["Our DFT code, r²SCAN single point with density of states (15 atoms, 100 k-points, 968-point k-mesh for the density of states, spin-polarised): 54 s on 16 vCPUs (AMD EPYC)."]}}